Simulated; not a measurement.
{"formula": "CsPbSeF", "space_group": "R-3m", "property": "orbital make-up of the electronic states", "method": {"name": "r²SCAN+rVV10, with Löwdin's projections of the states", "program": "our DFT code", "known_error": "In our tests on 61 crystals, our DFT code and VASP agreed within 0.05 eV on a centre and 1 point on a share nine times in ten, but another choice of orbitals often changes a share by 10 to 60% of itself, and typically moves a centre by 0.1 eV, or by 0.3 for an early metal's d and 0.7 for a metal's p."}, "notes": ["Our DFT code projects the states on free atoms' orbitals, made orthogonal by Löwdin's method, and our own script averages over energy, so counts and shares are approximate.", "A shell's centre is the mean energy of the middle 80% of its filled states, over all its element's atoms, and its marks are the means around their 10% and 90% points. Its count includes its share of the bonds, so a formally empty shell has one too.", "What a shell has below the lowest energy that is counted, as in the 2s bands of N, O and F, is left out, so its count can be short.", "Energies are from the valence-band top, and states are counted down to −12 eV, or −17 for Cs 5p and Pb 6s. A shell may have gaps between its marks, so its centre is a mean and needn't be a level. Weight in a distant band can pull a mark far out, and the centre too.", "The shares of the highest filled and the lowest empty state are means over any states that are degenerate with them. Those within 0.3 eV can differ, since a flatter band nearby can outweigh that state.", "The rest of the states lies in shells that aren't named, such as most elements' outer s, or in no orbital, as between the atoms. Most metals' empty p shells aren't projected on, so their neighbours' counts and shares take in part of that weight.", "The empty d shell of Cs isn't projected on, so the other atoms' shares take in part of that weight.", "These states are calculated without spin–orbit coupling, which would split Cs 5p, Pb 6p and Se 4p.", "The remaining notes are on the crystal's structure and ground state.", "Without spin–orbit coupling, the gap in r²SCAN+rVV10 of a compound of Pb, Bi or Po can be far wider than the real one, as it is in PbTe and Bi₂Te₃.", "With spin–orbit coupling a gap in r²SCAN+rVV10 is usually too narrow, so it needn't be nearer the real one than the gap without."], "structure": {"cell": {"a": 5.142, "c": 32.846}, "sites": [["Cs", "6c", 0, 0, 0.124], ["Pb", "6c", 0, 0, 0.2892], ["Se", "6c", 0, 0, 0.3829], ["F", "6c", 0, 0, 0.2128]], "relaxed_in": "r²SCAN+rVV10", "starting_structure": "a calculated one from the Alexandria database"}, "values": {"filled_shells": {"Cs 5p": {"electrons_per_atom": 5.9, "centre_eV": -8.44, "lower_mark_eV": -8.8, "upper_mark_eV": -7.6}, "Pb 6s": {"electrons_per_atom": 1.9, "centre_eV": -7.3, "lower_mark_eV": -9.5, "upper_mark_eV": -1.3}, "Pb 6p": {"electrons_per_atom": 1.3, "centre_eV": -2.78, "lower_mark_eV": -4.6, "upper_mark_eV": -1.1}, "Se 4p": {"electrons_per_atom": 4.7, "centre_eV": -2.02, "lower_mark_eV": -4.7, "upper_mark_eV": -0.7}, "F 2p": {"electrons_per_atom": 5.8, "centre_eV": -3.88, "lower_mark_eV": -4.8, "upper_mark_eV": -3.3}}, "shares_within_0.3_eV_of_the_valence_band_top_percent": {"Se 4p": 74, "Pb 6s": 18, "Pb 6p": 4, "F 2p": 2, "the rest": 3}, "shares_within_0.3_eV_of_the_conduction_band_bottom_percent": {"Pb 6p": 70, "Se 4p": 10, "Pb 6s": 2, "F 2p": 1, "the rest": 17}, "shares_of_the_highest_filled_state_percent": {"Se 4p": 77, "Pb 6s": 19, "F 2p": 1, "the rest": 2}, "shares_of_the_lowest_empty_state_percent": {"Pb 6p": 71, "Se 4p": 9, "Pb 6s": 2, "F 2p": 1, "the rest": 17}}, "ground_state": {"method": "r²SCAN+rVV10", "program": "our DFT code", "energy_above_hull_meV_per_atom": 90, "magnetic_order": "none"}, "notes_on_the_results": {"notes": ["The highest energy at which Cs 5p holds most of the states is −8.14 eV, with no empty range between that and the next filled states."]}, "run_times": {"this_property": ["Our DFT code, r²SCAN+rVV10 single point with density of states (8 atoms, 6×6×6 k-mesh, 13×13×13 k-mesh for the density of states): 13 s on 16 vCPUs (AMD EPYC)."]}}